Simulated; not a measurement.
{"formula": "RbCdAs", "space_group": "P6_3/mmc", "property": "refractive index and optical absorption", "method": {"name": "r²SCAN+rVV10 by independent particles, moved to HSE06's gap, without excitons, local fields, phonons or spin–orbit coupling", "program": "dft", "known_error": "In our tests on 54 crystals with direct gaps over 1.2 eV, it missed the refractive index measured below the gap by 3% on average, while Abbe numbers were about a quarter too high, and absorption near the edge was often only half the measured."}, "caution": "Some of these results are doubtful; see the notes after them.", "values": {"refractive_index_at_long_wavelengths": 3.28, "electronic_permittivity": 10.8, "refractive_index_at_589_nm": 2.84, "refractive_index_at_589_nm_by_polarisation": {"across c": 3.02, "along c": 2.48}, "birefringence_at_long_wavelengths": 1.447, "birefringence_at_589_nm": 0.54, "abbe_number": null, "onset_of_direct_absorption_at_1_per_μm_eV": 0.49, "onset_above_band_gap_eV": 0.01, "onset_of_direct_absorption_at_10_per_μm_eV": 1.2, "direct_absorption_at_589_nm_per_μm": 12, "efficiency_of_an_ideal_solar_cell_0.5_μm_thick_by_direct_absorption_percent": 13.9}, "structure": {"cell": {"a": 4.541, "c": 10.568}, "sites": [["Rb", "2a", 0, 0, 0], ["Cd", "2c", "1/3", "2/3", 0.25], ["As", "2d", "1/3", "2/3", 0.75]], "relaxed_in": "r²SCAN+rVV10", "starting_structure": "a calculated one from the Alexandria database"}, "ground_state": {"method": "r²SCAN+rVV10", "program": "dft", "energy_above_hull_meV_per_atom": 29, "magnetic_order": "none"}, "notes_on_the_results": {"notes": ["Every transition is moved up by 0.30 eV, which makes the least direct gap 0.48 eV, as in HSE06. That is also its band gap.", "The transition across r²SCAN+rVV10's least direct gap, at Γ, is allowed: its Kane energy 2|p|²/m is 8.78 eV, as a mean over polarisations (13 across c and 0.00 along c). That is summed over the 2 transitions within about 0.03 eV of the lowest.", "Some polarisation reaches 1 per μm at 0.49 eV, and at 2.03 eV all of them do, a spread of 1.54 eV. By axis, it is first reached at 0.49 eV across c and 2.03 eV along c.", "Up to 7 eV, the mean ε₂, smoothed by 0.1 eV, has peaks of 5.8 at 1.3 eV, 13 at 3.6 eV and 5.6 at 6.3 eV.", "Light of 589 nm lies above the direct gap, so the index there is the real part of a complex one, which we haven't tested and which can change fast with the wavelength. The mean index rises by 0.5137 from 656 to 486 nm, for an Abbe number of 3.6, which doesn't count, since the crystal absorbs at or near those wavelengths.", "Sunlight (AM1.5G) offers 66.8 mA/cm² above the band gap of 0.48 eV, of which a film 500 nm thick on a mirror, with no reflection at its front, absorbs 66.2. With only the radiative loss of a perfect absorber with that gap, a film's efficiency would be 13.9%. That is as uncertain as the absorption near the edge.", "The shift exceeds the gap that it corrects, so the strength of the absorption near the edge is uncertain.", "Spin–orbit coupling, which is left out, narrows the least direct gap by 0.10 eV, and may move the onsets by as much.", "The onsets share the error of HSE06's gap. In our tests on 27 semiconductors to which it gave under 1 eV, HSE06 missed the measured gap by 0.2 eV on average.", "The remaining notes are on the crystal's structure and ground state.", "The crystal lies 29 meV per atom above another structure of this formula, one built by analogy with a form of KCdAs, in space group P4/nmm.", "In r²SCAN+rVV10, a gap as narrow as this crystal's is often half the real one, or less."]}, "run_times": {"this_property": ["HSE06 single point with band energies, 2 runs (6 atoms, 108 k-points): 28 s (bands at 1 k-point) and 40 s (bands at 3 k-points) on 16 vCPUs (Intel Xeon).", "r²SCAN+rVV10 single point with independent-particle optics (6 atoms, 256 k-points, 78 bands, k·p interpolation between the k-points): 46 s on 4 vCPUs (Intel Xeon).", "r²SCAN+rVV10 single point with independent-particle optics (6 atoms, 256 k-points, 1 k-point for the optics, 9 empty bands): 22 s on 4 vCPUs (Intel Xeon).", "Together these used 23 vCPU-minutes."]}}